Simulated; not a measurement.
{"formula": "La4CoPt", "space_group": "C2/c", "property": "plasma frequency and Fermi velocity", "method": {"name": "r²SCAN", "program": "The DFT code and BoltzTraP2 26.3.1", "known_error": "In our tests on 28 metals, its plasma frequencies missed the measured ones by 13% in the median and were mostly too high, most of all in the magnets Fe and FeSn, at 1.7 and 2.6 times the measured."}, "notes": ["BoltzTraP2 interpolated the bands from 3410 irreducible k-points. The sums over the Fermi surface are at 300 K, without spin–orbit coupling. The plasma frequency is Drude's, unscreened. All electrons are taken to have one mean free path λ, which isn't calculated. Correlations that make electrons heavier are left out.", "The remaining notes are on the crystal's structure and ground state.", "r²SCAN puts the magnetic metals Cr, Fe and Co too low in energy beside many of their compounds, so one that has been made can seem unstable, most of all where that element is among its competing phases."], "caution": "The crystal's structure or ground state is in some doubt; see the notes after the results.", "values": {"plasma_frequency_eV": 1.92, "rms_fermi_velocity_1e5_m_per_s": 2.1, "resistivity_times_mean_free_path_1e-16_ohm_m2": 30.1, "lowest_plasma_frequency_eV": 1.72, "highest_plasma_frequency_eV": 2.05, "resistivity_times_mean_free_path_along_best_axis_1e-16_ohm_m2": 27.8, "resistivity_times_mean_free_path_along_worst_axis_1e-16_ohm_m2": 35.7}, "structure": {"cell": {"a": 9.111, "b": 14.015, "c": 7.168, "beta": 128.79}, "sites": [["La", "8f", 0.1752, 0.2394, 0.183], ["La", "8f", 0.2424, 0.0072, 0.7963], ["Co", "4e", 0, 0.1174, 0.25], ["Pt", "4e", 0, 0.626, 0.25]], "relaxed_in": "r²SCAN", "starting_structure": "a calculated one from the Alexandria database"}, "ground_state": {"method": "r²SCAN", "program": "dft", "energy_above_hull_meV_per_atom": 72, "magnetic_order": "none"}, "notes_on_the_results": {"notes": ["The plasma frequency is 2.05 eV along b, 1.98 at 2° from a and 1.72 at 2° from the normal to the ab plane, with a root mean square of 1.92. On their own k-mesh, these sums have 0.96 states per eV and atom at the Fermi level.", "The resistivity times λ is 27.8 × 10⁻¹⁶ Ω m² along b, 28.1 along a and 35.7 normal to the ab plane, with a harmonic mean of 30.1.", "The remaining notes are on the crystal's structure and ground state.", "The crystal's relaxation moved far from the starting structure."]}, "run_times": {"this_property": ["r²SCAN single point with band energies, 13 runs (12 atoms, 150 k-points): from 25 s (bands at 65 k-points) to 2.4 min (bands at 852 k-points) on 16 vCPUs, summing to 15 min.", "BoltzTraP2, band interpolation and Boltzmann transport, 4 runs (12 atoms, 8 bands): from 3 s (65 irreducible k-points) to 9 s (1,243 irreducible k-points) on 4 vCPUs (AMD EPYC), summing to 18 s.", "BoltzTraP2, band interpolation and Boltzmann transport (12 atoms, 8 bands, 3,410 irreducible k-points): 24 s on 32 vCPUs (AMD EPYC).", "Together these used 4.3 vCPU-hours."]}}